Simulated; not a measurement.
{"formula": "BaIn4Ga", "space_group": "Cmcm", "property": "electric field gradients and quadrupole couplings", "method": {"name": "r²SCAN", "program": "dft", "known_error": "In our tests on 74 crystals, 83 quadrupole couplings of various elements lay typically 10% from the measured ones, and within 25% four times in five, though small ones can be far off."}, "notes": ["The gradients are for atoms at rest. Vzz is the tensor's principal value of largest size. A coupling is the size of eQVzz/h, for the isotope's tabulated quadrupole moment Q (Stone, IAEA, INDC(NDS)-0833, 2021). A site's number counts its element's sites in the structure's order.", "Spin–orbit coupling is left out, which can move the gradients at and beside In. In our tests it moved some heavy elements' by next to nothing, and Bi's in Bi₂Se₃ by over half."], "caution": "Some of these results are doubtful; see the notes after them.", "values": {"sites": {"Ba": {"Vzz_1e21_V_per_m2": -1.57, "asymmetry": 0.63, "isotope": "137Ba", "quadrupole_coupling_size_MHz": 8.96, "highest_NQR_line_MHz": 4.77}, "In1": {"Vzz_1e21_V_per_m2": 4.98, "asymmetry": 0.07, "isotope": "115In", "quadrupole_coupling_size_MHz": 93.0, "highest_NQR_line_MHz": 15.5}, "In2": {"Vzz_1e21_V_per_m2": -5.66, "asymmetry": 0.74, "isotope": "115In", "quadrupole_coupling_size_MHz": 106, "highest_NQR_line_MHz": 16.8}, "In3": {"Vzz_1e21_V_per_m2": -6.23, "asymmetry": 0.26, "isotope": "115In", "quadrupole_coupling_size_MHz": 116, "highest_NQR_line_MHz": 19.3}, "Ga": {"Vzz_1e21_V_per_m2": 2.13, "asymmetry": 0.7, "Vzz_axis": "along a", "isotope": "69Ga", "quadrupole_coupling_size_MHz": 8.81, "highest_NQR_line_MHz": 4.75}}}, "structure": {"cell": {"a": 4.96, "b": 18.065, "c": 7.484}, "sites": [["Ba", "4c", 0, 0.3773, 0.25], ["In", "4a", 0, 0, 0], ["In", "4c", 0, 0.566, 0.25], ["In", "8f", 0, 0.1787, 0.0514], ["Ga", "4c", 0, 0.7211, 0.25]], "relaxed_in": "r²SCAN", "starting_structure": "a calculated one from the Alexandria database"}, "ground_state": {"method": "r²SCAN", "program": "dft", "energy_above_hull_meV_per_atom": 101, "magnetic_order": "none"}, "notes_on_the_results": {"notes": ["At Ga, a coarser mesh of k-points changes the gradient by 9%.", "By Löwdin's projections, Ga's p orbital along the axis of Vzz holds 0.67 electrons, and the two across it 0.73 each on average. These counts move charge from anions to cations, so they compare only between sites with like neighbours, and to about 0.03 electron. In our tests an imbalance of under 0.2 electron followed the gradient poorly.", "At Ba, In1, In2 and In3, a coarser mesh of k-points may change the gradient by up to a quarter, or by 0.04 × 10²¹ V/m² where it is small."]}, "run_times": {"this_property": ["r²SCAN single point with electric field gradients, 2 runs (12 atoms): 14 s (320 k-points) and 22 s (648 k-points) on 16 vCPUs (AMD EPYC).", "r²SCAN single point (12 atoms, 320 k-points): 20 s on 16 vCPUs (AMD EPYC).", "Together these used 15 vCPU-minutes."]}}